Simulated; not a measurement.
{"formula": "C12H14N2O3S", "space_group": "P-1", "property": "electric field gradients and quadrupole couplings", "method": {"name": "r²SCAN+rVV10", "program": "dft", "known_error": "In our tests on 74 crystals, 83 quadrupole couplings of various elements lay typically 10% from the measured ones, and within 25% four times in five, though small ones can be far off."}, "notes": ["The gradients are for atoms at rest. Vzz is the tensor's principal value of largest size. A coupling is the size of eQVzz/h, for the isotope's tabulated quadrupole moment Q (Stone, IAEA, INDC(NDS)-0833, 2021). A site's number counts its element's sites in the structure's order.", "Our tests had no ²H, and no ¹⁴N in a molecule. Where water or a CH₃, NH₃ or NH₄ group turns, a measured coupling is an average, and can be far smaller.", "The remaining notes are on the crystal's structure and ground state.", "In a crystal of molecules, the gap in r²SCAN+rVV10 was typically 35 to 45% narrower than by G₀W₀ in our tests."], "caution": "Some of these results are doubtful; see the notes after them.", "values": {"sites": {"C1": {"Vzz_1e21_V_per_m2": 2.95, "asymmetry": 0.55}, "C2": {"Vzz_1e21_V_per_m2": 2.44, "asymmetry": 0.87}, "C3": {"Vzz_1e21_V_per_m2": 1.53, "asymmetry": 0.21}, "C4": {"Vzz_1e21_V_per_m2": 3.39, "asymmetry": 0.78}, "C5": {"Vzz_1e21_V_per_m2": 3.59, "asymmetry": 0.99}, "C6": {"Vzz_1e21_V_per_m2": 3.4, "asymmetry": 0.14}, "C7": {"Vzz_1e21_V_per_m2": 2.03, "asymmetry": 0.81}, "C8": {"Vzz_1e21_V_per_m2": 3.1, "asymmetry": 0.09}, "C9": {"Vzz_1e21_V_per_m2": 3.05, "asymmetry": 0.14}, "C10": {"Vzz_1e21_V_per_m2": 3.41, "asymmetry": 0.09}, "C11": {"Vzz_1e21_V_per_m2": 3.07, "asymmetry": 0.04}, "C12": {"Vzz_1e21_V_per_m2": 5.05, "asymmetry": 0.04}, "H1": {"Vzz_1e21_V_per_m2": 2.61, "asymmetry": 0.05, "isotope": "2H", "quadrupole_coupling_size_MHz": 0.18, "highest_NQR_line_MHz": 0.137}, "H2": {"Vzz_1e21_V_per_m2": 3.24, "asymmetry": 0.19, "isotope": "2H", "quadrupole_coupling_size_MHz": 0.224, "highest_NQR_line_MHz": 0.179}, "H3": {"Vzz_1e21_V_per_m2": 3.0, "asymmetry": 0.19, "isotope": "2H", "quadrupole_coupling_size_MHz": 0.208, "highest_NQR_line_MHz": 0.165}, "H4": {"Vzz_1e21_V_per_m2": 2.72, "asymmetry": 0.04, "isotope": "2H", "quadrupole_coupling_size_MHz": 0.188, "highest_NQR_line_MHz": 0.143}, "H5": {"Vzz_1e21_V_per_m2": 2.72, "asymmetry": 0.05, "isotope": "2H", "quadrupole_coupling_size_MHz": 0.188, "highest_NQR_line_MHz": 0.143}, "H6": {"Vzz_1e21_V_per_m2": 2.82, "asymmetry": 0.03, "isotope": "2H", "quadrupole_coupling_size_MHz": 0.195, "highest_NQR_line_MHz": 0.148}, "H7": {"Vzz_1e21_V_per_m2": 2.8, "asymmetry": 0.04, "isotope": "2H", "quadrupole_coupling_size_MHz": 0.193, "highest_NQR_line_MHz": 0.147}, "H8": {"Vzz_1e21_V_per_m2": 2.86, "asymmetry": 0.06, "isotope": "2H", "quadrupole_coupling_size_MHz": 0.197, "highest_NQR_line_MHz": 0.151}, "H9": {"Vzz_1e21_V_per_m2": 2.86, "asymmetry": 0.09, "isotope": "2H", "quadrupole_coupling_size_MHz": 0.198, "highest_NQR_line_MHz": 0.153}, "H10": {"Vzz_1e21_V_per_m2": 2.88, "asymmetry": 0.07, "isotope": "2H", "quadrupole_coupling_size_MHz": 0.199, "highest_NQR_line_MHz": 0.153}, "H11": {"Vzz_1e21_V_per_m2": 2.81, "asymmetry": 0.06, "isotope": "2H", "quadrupole_coupling_size_MHz": 0.194, "highest_NQR_line_MHz": 0.148}, "H12": {"Vzz_1e21_V_per_m2": 2.75, "asymmetry": 0.08, "isotope": "2H", "quadrupole_coupling_size_MHz": 0.19, "highest_NQR_line_MHz": 0.147}, "H13": {"Vzz_1e21_V_per_m2": 2.76, "asymmetry": 0.07, "isotope": "2H", "quadrupole_coupling_size_MHz": 0.191, "highest_NQR_line_MHz": 0.146}, "H14": {"Vzz_1e21_V_per_m2": 2.82, "asymmetry": 0.08, "isotope": "2H", "quadrupole_coupling_size_MHz": 0.195, "highest_NQR_line_MHz": 0.15}, "O1": {"Vzz_1e21_V_per_m2": -15.3, "asymmetry": 0.14, "isotope": "17O", "quadrupole_coupling_size_MHz": 9.45, "highest_NQR_line_MHz": 2.82}, "O2": {"Vzz_1e21_V_per_m2": 15.5, "asymmetry": 0.37, "isotope": "17O", "quadrupole_coupling_size_MHz": 9.59, "highest_NQR_line_MHz": 2.8}, "O3": {"Vzz_1e21_V_per_m2": -14.5, "asymmetry": 0.01, "isotope": "17O", "quadrupole_coupling_size_MHz": 8.99, "highest_NQR_line_MHz": 2.7}, "N1": {"Vzz_1e21_V_per_m2": -6.63, "asymmetry": 0.52, "Vzz_axis": "at 88° to the line to its nearest atom, an H", "isotope": "14N", "quadrupole_coupling_size_MHz": 3.28, "highest_NQR_line_MHz": 2.88}, "N2": {"Vzz_1e21_V_per_m2": -7.02, "asymmetry": 0.41, "Vzz_axis": "at 90° to the line to its nearest atom, an H", "isotope": "14N", "quadrupole_coupling_size_MHz": 3.47, "highest_NQR_line_MHz": 2.96}, "S": {"Vzz_1e21_V_per_m2": 20.8, "asymmetry": 0.75, "isotope": "33S", "quadrupole_coupling_size_MHz": 34.9, "highest_NQR_line_MHz": 19.0}}}, "structure": {"cell": {"a": 7.119, "b": 8.721, "c": 10.902, "alpha": 75.63, "beta": 75.65, "gamma": 64.82}, "sites": [["C", "2i", -0.0154, 0.3038, 0.4459], ["C", "2i", 0.0623, 0.3122, 0.2124], ["C", "2i", 0.1523, 0.2153, 0.5332], ["C", "2i", 0.168, 0.0465, 0.1234], ["C", "2i", 0.2213, 0.7083, 0.4808], ["C", "2i", 0.2739, 0.8047, 0.0103], ["C", "2i", 0.2557, 0.9726, 0.0029], ["C", "2i", 0.3591, 0.7243, 0.903], ["C", "2i", 0.3271, 0.0579, 0.8867], ["C", "2i", 0.4278, 0.8108, 0.7872], ["C", "2i", 0.4131, -0.0229, 0.7794], ["C", "2i", 0.5067, 0.5962, 0.3202], ["H", "2i", -0.04, 0.4391, 0.4153], ["H", "2i", 0.1204, 0.2941, 0.0254], ["H", "2i", 0.0719, 0.1004, 0.3397], ["H", "2i", 0.0948, 0.2679, 0.6226], ["H", "2i", 0.189, 0.0777, 0.556], ["H", "2i", 0.2187, 0.7392, 0.1007], ["H", "2i", 0.2952, 0.2367, 0.4856], ["H", "2i", 0.3706, 0.5943, 0.9107], ["H", "2i", 0.3203, 0.1863, 0.879], ["H", "2i", 0.4948, 0.7484, 0.703], ["H", "2i", 0.472, 0.043, 0.6903], ["H", "2i", 0.4628, 0.6904, 0.2348], ["H", "2i", 0.4041, 0.3688, 0.6316], ["H", "2i", 0.4038, 0.5317, 0.7041], ["O", "2i", 0.1415, 0.9565, 0.2271], ["O", "2i", 0.3177, 0.59, 0.4041], ["O", "2i", 0.2871, 0.8115, 0.4898], ["N", "2i", 0.0459, 0.227, 0.3314], ["N", "2i", 0.1228, 0.2192, 0.1135], ["S", "2i", -0.0217, 0.4782, 0.8253]], "relaxed_in": "r²SCAN+rVV10", "starting_structure": "a measured one from the Crystallography Open Database"}, "ground_state": {"method": "r²SCAN+rVV10", "program": "dft", "energy_above_hull_meV_per_atom": 180, "magnetic_order": "none"}, "notes_on_the_results": {"notes": ["By Löwdin's projections, N1's p orbital along the axis of Vzz holds 1.56 electrons, and the two across it 1.24 each on average; N2's p orbital along the axis of Vzz holds 1.57 electrons, and the two across it 1.24 each on average. These counts move charge from anions to cations, so they compare only between sites with like neighbours, and to about 0.03 electron. In our tests such counts followed large changes of a gradient, but not always those of about 10%.", "Where the asymmetry is near 1, Vzz's sign and axis say little.", "The remaining notes are on the crystal's structure and ground state.", "The crystal's relaxation moved far from the starting structure.", "Its volume ends 8% smaller than in the measured structure from which it began. The calculation leaves out thermal and zero-point expansion."]}, "run_times": {"this_property": ["r²SCAN+rVV10 single point with electric field gradients (64 atoms, 80 k-points): 12 s on 16 vCPUs (AMD EPYC).", "r²SCAN+rVV10 single point (64 atoms, 80 k-points): 65 s on 16 vCPUs (AMD EPYC).", "Together these used 21 vCPU-minutes."]}}